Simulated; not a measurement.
{"formula": "TlFeAlF6", "space_group": "C2", "property": "band gap", "method": {"name": "HSE06, without phonons or spin–orbit coupling, but for the values that name the coupling", "program": "dft", "known_error": "In our tests on 44 magnetic insulators of 3d metals, HSE06 missed the measured gap, mostly an edge of absorption, by 0.7 eV on average, and was usually too wide."}, "notes": ["The least direct gap is taken within one spin.", "HSE06's band edges were sought on its k-mesh, at points where the ground state's bands lie at or near their edges, and where its own levels pointed to a narrower gap. So a place that symmetry doesn't fix is usually taken from those bands, and is only rough.", "Excitations within a partly filled d shell can absorb light far below this gap.", "That is with the moments along c, and is only an estimate, since a magnet's band edges may be other states in the two methods.", "Coordinates of k are in the reciprocal axes of the conventional cell.", "The remaining notes are on the crystal's structure and ground state.", "The crystal's structure is within 0.1 Å of space group P312.", "r²SCAN+U can choose the wrong magnetic order, or give one to a crystal that really has none.", "With a U, an order of the d orbitals can distort a crystal far more than it really does."], "caution": "The crystal's structure or ground state is in some doubt; see the notes after the results.", "structure": {"cell": {"a": 5.265, "b": 9.155, "c": 5.958, "beta": 90.06}, "sites": [["Tl", "2a", 0, 0, 0], ["Fe", "2b", 0, 0.3342, 0.5], ["Al", "2b", 0, 0.6673, 0.5], ["F", "4c", 0.1196, 0.5183, 0.3277], ["F", "4c", 0.1577, 0.8005, 0.3249], ["F", "4c", 0.2129, 0.1792, 0.3309]], "relaxed_in": "r²SCAN+U (U = 2.5 eV on Fe)", "starting_structure": "a calculated one from the Alexandria database"}, "values": {"band_gap_eV": 4.0, "gap_type": "indirect, but nearly direct", "valence_top_at": "near k = (0.33, 1, 0.33)", "conduction_bottom_at": "zone-boundary point k = (0, 1, 0)", "least_direct_gap_eV": 4.01, "least_direct_gap_at": "zone-boundary point k = (0, 1, 0)", "band_gap_with_spin_orbit_eV": 3.84, "sizes_of_the_largest_moments_within_atomic_spheres_μB": {"Fe": 3.51}}, "ground_state": {"method": "r²SCAN+U", "program": "dft", "energy_above_hull_meV_per_atom": 33, "band_gap_eV": 3.31, "band_gap_with_spin_orbit_eV": 3.16, "magnetic_order": "ferromagnetic", "kind_of_order_is_decided_in_this_method": false}, "notes_on_the_results": {"notes": ["Both edges belong to the minority spin.", "The gap with spin–orbit coupling is HSE06's, less the 0.16 eV that the coupling takes from the gap in r²SCAN+U on this structure.", "The remaining notes are on the crystal's structure and ground state.", "The crystal's relaxation began in space group P312 with 9 atoms in the primitive cell, and didn't keep that symmetry.", "The magnetic order is undecided, since the lowest states are too close to rank with confidence.", "The gap depends on the order: in r²SCAN+U and on the same k-points, another state, with opposed spins and no net moment, has a gap that is 0.06 eV wider."]}, "run_times": {"this_property": ["HSE06 single point with band energies (9 atoms, 36 k-points, bands at 4 k-points, spin-polarised): 46 s on 16 vCPUs (Intel Xeon)."]}}